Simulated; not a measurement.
{"formula": "Ir6Sn5B2", "space_group": "P-62m", "property": "Mössbauer parameters", "of": {"nucleus": "119Sn"}, "method": {"name": "r²SCAN", "program": "dft", "known_error": "In our tests its isomer shifts missed 27 measured ones by 0.12 mm/s on average, and its splittings were typically a quarter off, and too large for tin(II)."}, "notes": ["The parameters are for atoms at rest. Velocities are for the γ ray of 23.87 keV. The splitting has the sign of eQVzz, for the excited level's tabulated quadrupole moment Q of −132 mb (Stone, IAEA, INDC(NDS)-0833, 2021). A site's number counts its element's sites in the structure's order.", "The isomer shift is against CaSnO₃ or SnO₂, from the density at the nucleus by a straight line that is fitted to the measured shifts of 27 sites. How well it ranks similar crystals hasn't been tested.", "Spin–orbit coupling is left out, which can move the gradients at and beside Ir and Sn. In our tests it moved some heavy elements' by next to nothing, and Bi's in Bi₂Se₃ by over half.", "Where the asymmetry is near 1, the signs and Vzz's axis say little."], "values": {"sites": {"Sn1": {"isomer_shift_mm_per_s": 1.68, "quadrupole_splitting_mm_per_s": -0.82, "Vzz_1e21_V_per_m2": 9.87, "asymmetry": 0, "Vzz_axis": "along c"}, "Sn2": {"isomer_shift_mm_per_s": 1.5, "quadrupole_splitting_mm_per_s": 1.48, "Vzz_1e21_V_per_m2": 15.5, "asymmetry": 1.0}}, "mean_isomer_shift_mm_per_s": 1.57}, "structure": {"cell": {"a": 6.645, "c": 5.611}, "sites": [["Ir", "6i", 0.2536, 0, 0.2456], ["Sn", "2c", "1/3", "2/3", 0], ["Sn", "3g", 0.597, 0, 0.5], ["B", "1a", 0, 0, 0], ["B", "1b", 0, 0, 0.5]], "relaxed_in": "r²SCAN", "starting_structure": "a measured one from the Crystallography Open Database"}, "ground_state": {"method": "r²SCAN", "program": "dft", "energy_above_hull_meV_per_atom": 0, "magnetic_order": "none"}, "notes_on_the_results": {"notes": ["At Sn2 the asymmetry is so near 1 that the quadrupole splitting and Vzz have no sign.", "By Löwdin's projections, Sn1's valence shell holds 1.45 s and 2.55 p electrons, of which the p orbital along the axis of Vzz holds 0.78 electrons, and the two across it 0.89 each on average; Sn2's valence shell holds 1.35 s and 2.54 p electrons, of which the p orbital along the axis of Vzz holds 0.93 electrons, and the two across it 0.81 each on average. These counts move charge from anions to cations, so they compare only between sites with like neighbours, and to about 0.03 electron. In our tests an imbalance of under 0.2 electron followed the gradient poorly. In a few test crystals an s electron was worth about +3.6 mm/s of shift, and a p electron −0.4."]}, "run_times": {"this_property": ["r²SCAN single point with electric field gradients (13 atoms, 1,200 k-points): 17 s on 16 vCPUs (AMD EPYC).", "r²SCAN single point with electric field gradients (13 atoms, 576 k-points): 21 s on 4 vCPUs (AMD EPYC).", "r²SCAN single point (13 atoms, 576 k-points): 27 s on 4 vCPUs (AMD EPYC).", "Together these used 7.7 vCPU-minutes."]}}